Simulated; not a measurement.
{"formula": "Ti2CoZn2", "space_group": "I4/mmm", "property": "orbital make-up of the electronic states", "method": {"name": "r²SCAN, with Löwdin's projections of the states", "program": "our DFT code", "known_error": "In our tests on 61 crystals, our DFT code and VASP agreed within 0.05 eV on a centre and 1 point on a share nine times in ten, but another choice of orbitals often changes a share by 10 to 60% of itself, and typically moves a centre by 0.1 eV, or by 0.3 for an early metal's d and 0.7 for a metal's p."}, "notes": ["Our DFT code projects the states on free atoms' orbitals, made orthogonal by Löwdin's method, and our own script averages over energy, so counts and shares are approximate.", "A shell's centre is the mean energy of the middle 80% of its filled states, over all its element's atoms, and its marks are the means around their 10% and 90% points. Its count includes its share of the bonds, so a formally empty shell has one too.", "In our tests against measurement (in arXiv:1505.05245 and arXiv:2007.11150), r²SCAN put the d states of Zn and Cd 1.6 to 3.2 eV too high.", "Energies are from the Fermi level, and states are counted down to −12 eV, or −17 for Ti 3d and Zn 3d. A shell may have gaps between its marks, so its centre is a mean and needn't be a level. Weight in a distant band can pull a mark far out, and the centre too.", "Densities of states are of both spins, and are converged to about 5%, except beside narrow peaks and in dips. Those at the Fermi level are averaged over about 0.1 eV, so beside a steep edge they take in its tail.", "The rest of the states lies in shells that aren't named, such as most elements' outer s, or in no orbital, as between the atoms. Most metals' empty p shells aren't projected on, so their neighbours' counts and shares take in part of that weight.", "The remaining notes are on the crystal's structure and ground state.", "r²SCAN puts the magnetic metals Cr, Fe and Co too low in energy beside many of their compounds, so one that has been made can seem unstable, most of all where that element is among its competing phases.", "r²SCAN can give a metal moments that are too large, or that the real one lacks, and can choose the wrong order."], "caution": "The crystal's structure or ground state is in some doubt; see the notes after the results.", "structure": {"cell": {"a": 2.897, "c": 17.085}, "sites": [["Ti", "4e", 0, 0, 0.4084], ["Co", "2a", 0, 0, 0], ["Zn", "4e", 0, 0, 0.2028]], "relaxed_in": "r²SCAN", "starting_structure": "a calculated one from the Alexandria database"}, "values": {"filled_shells": {"Ti 3d": {"electrons_per_atom": 3.1, "centre_eV": -1.82, "lower_mark_eV": -4.1, "upper_mark_eV": -0.3}, "Co 3d": {"electrons_per_atom": 7.8, "centre_eV": -2.55, "lower_mark_eV": -3.9, "upper_mark_eV": -1.3}, "Zn 3d": {"electrons_per_atom": 10.0, "centre_eV": -7.64, "lower_mark_eV": -8.2, "upper_mark_eV": -7.2}}, "states_at_the_fermi_level_per_eV_per_atom": 0.61, "mean_states_per_eV_per_atom_in_ranges_from_the_fermi_level": {"−1.5 to 0 eV": 0.68, "−0.3 to 0 eV": 0.61, "0 to 0.3 eV": 0.68, "0 to 1.5 eV": 0.82}, "shares_at_the_fermi_level_percent": {"Ti 3d": 72, "Co 3d": 11, "Zn 3d": 1, "the rest": 16}, "states_at_the_fermi_level_per_eV_per_atom_of_its_element": {"Ti 3d": 1.1, "Co 3d": 0.35, "Zn 3d": 0.014}}, "ground_state": {"method": "r²SCAN", "program": "our DFT code", "energy_above_hull_meV_per_atom": 117, "magnetic_order": "ferrimagnetic"}, "notes_on_the_results": {"notes": ["Within 1.5 eV of the Fermi level the density of states, per eV and atom and averaged over about 0.1 eV, is highest (1.17) at +1.40 eV. Within 1.5 eV of the Fermi level it is lowest (0.56) at −0.95 eV.", "The remaining notes are on the crystal's structure and ground state.", "In its magnetic order, a distortion strains the crystal by up to 1.0% and shifts atoms by up to 0.03 Å, which is averaged out in the structure that is given."]}, "run_times": {"this_property": ["Our DFT code, r²SCAN single point with density of states (10 atoms, 1,008 k-points, 6,348-point k-mesh for the density of states, spin-polarised): 16 min on 16 vCPUs (Intel Xeon)."]}}